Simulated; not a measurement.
{"formula": "Cs2KCrF6", "space_group": "Fm-3m", "property": "effective masses", "method": {"name": "r²SCAN+U without spin–orbit coupling or phonons, as the bare bands' conductivity masses, averaged over each edge's carriers at 300 K", "program": "The DFT code and BoltzTraP2 26.3.1"}, "notes": ["The distance to the next band is the least at one k-point, among the states within 0.1 eV of the edge.", "A density-of-states mass is that of one band with both spins which would hold as many carriers.", "The moments are held in their order, which a real crystal may have lost at 300 K. Another order, even of nearly the same energy, can halve or double a heavy mass.", "Values are capped at 50 mₑ. A heavier mass is only rough, and the interpolation's noise can make it far too light.", "These masses can depend strongly on the U, and with the same U two codes differed by a quarter in one of our tests. Real carriers in such a crystal may hop as small polarons, which are left out.", "The remaining notes are on the crystal's structure and ground state.", "In our tests on five chlorides and bromides, the gap in r²SCAN with a U was up to 1.5 eV too narrow. We have tested no fluoride, whose gap may be several eV too narrow.", "r²SCAN+U can choose the wrong magnetic order, or give one to a crystal that really has none."], "caution": "Some of these results are doubtful; see the notes after them.", "structure": {"cell": {"a": 8.994}, "sites": [["Cs", "8c", 0.25, 0.25, 0.25], ["K", "4a", 0, 0, 0], ["Cr", "4b", 0.5, 0.5, 0.5], ["F", "24e", 0.2861, 0, 0]], "relaxed_in": "r²SCAN+U (U = 1 eV on Cr)", "starting_structure": "a measured one from the Crystallography Open Database"}, "values": {"electron_mass_mₑ": 4.8, "electron_density_of_states_mass_mₑ": 5.3, "effective_density_of_conduction_states_at_300_K_per_cm3": 3.1e+20, "conduction_bottom_at": "X", "distance_to_the_next_conduction_band_of_its_spin_eV": 0.04, "distance_to_the_conduction_bottom_of_the_other_spin_eV": 0.84, "hole_mass_mₑ": "over 50", "hole_density_of_states_mass_mₑ": 44, "effective_density_of_valence_states_at_300_K_per_cm3": 7.3e+21, "valence_top_at": "X", "distance_to_the_next_valence_band_of_its_spin_eV": 0.0, "distance_to_the_valence_top_of_the_other_spin_eV": 2.27}, "ground_state": {"method": "r²SCAN+U", "program": "dft", "energy_above_hull_meV_per_atom": 0, "magnetic_order": "ferromagnetic", "kind_of_order_is_decided_in_this_method": false}, "notes_on_the_results": {"notes": ["Holes, whose edge lies at X: 81 mₑ in all directions. Their density-of-states mass, that of one band with both spins which would hold as many carriers as all their valleys do, is 43.8 mₑ. Two bands of one spin meet at the edge. The other spin's edge lies about 2.27 eV lower.", "The remaining notes are on the crystal's structure and ground state.", "The magnetic order is undecided, since the lowest states are too close to rank with confidence."], "on_the_method": {"known_error": "We have no test on magnets or on bands as narrow as its electrons' and holes', whose masses depend strongly on the functional and the U, and whose real carriers often hop as small polarons."}}, "run_times": {"this_property": ["r²SCAN+U single point with band energies (10 atoms, 6×6×6 k-mesh, bands at 20 k-points, spin-polarised): 14 s on 4 vCPUs (AMD EPYC).", "r²SCAN+U single point with band energies, 3 runs (10 atoms, 6×6×6 k-mesh, spin-polarised): from 11 s (bands at 76 k-points) to 25 s (bands at 320 k-points) on 16 vCPUs (AMD EPYC), summing to 53 s.", "BoltzTraP2, band interpolation and Boltzmann transport (10 atoms, 5 bands, 72 irreducible k-points): 6 s on 4 vCPUs (AMD EPYC).", "Together these used 15 vCPU-minutes."]}}